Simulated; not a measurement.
{"formula": "Re", "space_group": "P6_3/mmc", "property": "sound speeds, the Debye temperature, and rough estimates of the thermal conductivity", "method": {"name": "Christoffel's equation for sound, starting from the crystal as relaxed in r²SCAN+rVV10", "program": "dft", "run_in": "r²SCAN+rVV10", "by_quantity": ["Debye temperature, longitudinal speed of sound, transverse speed of sound: r²SCAN+rVV10, from the elastic constants"], "in_general": "The elastic constants, from strained cells in the ground state's own method, give the speeds and the Debye temperature. Cahill's model gives the conductivity of a glass, and Slack's formula a rough one for the crystal, with no scattering calculated and the anharmonicity guessed from Poisson's ratio. In our test on 51 measured crystals, with r²SCAN's elastic constants, Slack's was typically off by a factor of 2.6, either way. The ground state's own program gives the stresses. Our own scripts fit the elastic constants to them, and apply the published formulas."}, "values": {"longitudinal_sound_speed_of_a_polycrystal_in_km/s": 5.53, "shear_sound_speed_of_a_polycrystal_in_km/s": 2.95, "Debye_mean_of_the_sound_speeds_in_km/s": 3.29, "highest_sound_speed_in_any_direction_in_km/s": 5.86, "lowest_sound_speed_in_any_direction_in_km/s": 2.76, "acoustic_impedance_of_a_polycrystal_in_MRayl": 117.1, "Debye_temperature_from_the_elastic_constants_in_K": 401, "least_lattice_thermal_conductivity_at_300_K_by_Cahill's_model_in_W/(m_K)": 0.94, "lattice_thermal_conductivity_at_300_K_by_Slack's_formula_in_W/(m_K)": null}, "structure": {"cell": {"a": 2.752, "c": 4.452}, "sites": [["Re", "2c", "1/3", "2/3", 0.25]], "relaxed_in": "r²SCAN+rVV10", "starting_structure": "a measured one from the Crystallography Open Database"}, "notes_on_the_results": {"notes": ["Sound, from the elastic constants by the DFT code's r²SCAN+rVV10: in a polycrystal 5.53 km/s lengthwise and 2.95 in shear, from a bulk modulus of 401 GPa, a shear modulus of 185 GPa and a density of 21.19 g/cm³. Its acoustic impedance is 117.1 MRayl.", "The three waves' speeds in km/s are 5.62, 2.93 and 2.76 along a; 5.86, 2.76 and 2.76 along c. Over all directions they range from 2.76 to 5.86.", "Debye temperature: 401 K, from a mean speed of 3.29 km/s, which is over the single crystal's directions and weights the slowest waves most.", "Cahill's model gives 0.94 W/(m K) at 300 K for the conductivity that its lattice would have as a glass, which is roughly the least that it could have.", "In r²SCAN+rVV10 it is a metal, whose electrons carry and scatter heat, so Slack's estimate is left out."]}, "run_times": {"this_calculation": ["r²SCAN+rVV10 relaxation in a fixed cell for the elastic constants, 4 runs (2 atoms, 16,200 k-points): from 3 s (1 step) to 79 s (8 steps) on 16 vCPUs (AMD EPYC), summing to 2.0 min."]}}